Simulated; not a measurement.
{"material": "amorphous In₅₃Ga₃₇Si₁₀ oxide", "family": "amorphous oxide semiconductors", "design": {"base": "In", "second": "Ga", "second_percent": 37, "third": "Si", "third_percent": 10, "fourth": null, "fourth_percent": 0}, "nominal_atomic_percent": {"Ga": 14.51, "In": 20.78, "O": 60.78, "Si": 3.92}, "method": "One cell of this glass, which learned potentials quenched from the melt and DFT then relaxed. One cell's values scatter about the glass's. Springs kept the hot anions from pairing. So fast a quench leaves more disorder than a real glass has, and the composition may really crystallise or unmix. VASP then calculated the cells in r²SCAN+rVV10 at one k-point, without spin. A cell counts as relaxed if no force is over 0.15 eV/Å. A learned potential proposes how the ions follow a strain or a field, and directions in which it slides are pinned. That can leave one cell's modulus a fifth too high. The moduli are Voigt's averages, an upper bound. Neighbours are counted within 1.32 times the cation's usual distance to its three nearest anions, and their means are over the cations. The mean bond length averages each kind of bond's median. The formation energy is from the elements' crystals and molecules, whose runs had their own cutoff and k-meshes, with no correction. The electrons' responses are plain r²SCAN's. ε∞ is from our DFT code, by perturbation theory on a 3×3×3 mesh, with the cells as VASP had relaxed them. The ions' part of κ is VASP's, with Born charges from a finite field at one k-point. The spectrum is VASP's, of independent electrons on a 3×3×3 mesh, with the empty bands raised by HSE06's shift. Tauc's line is fitted where α is 30,000 to 200,000 per cm, and no gap is given where it ends well below the cells' lowest transitions. The index is at 633 nm, from our DFT code's ε∞, with that spectrum's dispersion.", "check_against_measurements": {"summary": "Against measurements on dense films and bulk glasses of oxides and oxynitrides, this method's mean error, and its root-mean-square error in a change, were: density 1% low and 5% (45 cases); Young's modulus 18% low and 21% (29 cases); index 1% high and 3% (34 cases); dielectric constant κ 3% low and 37% (76 cases); Tauc gap 13% low and 23% (31 cases, and 1 with no value). Over amorphous materials of all sorts, they were 1% high and 2% for 50 bond lengths, and 1% high and 13% for 53 coordination numbers. No formation energy or thermal conductivity was compared. Those cases had ε∞ from VASP's finite field at one k-point, so the index and κ with our DFT code's ε∞ haven't been compared with measurements.", "properties": {"density": {"bar": "met", "least_change_taken_as_resolved": "12%"}, "Young's modulus": {"bar": "missed, with an error in a change of 21% (23% among films), against a bar of 11% and 64% for predicting no change", "least_change_taken_as_resolved": "26%"}, "refractive index": {"bar": "missed, with an error in a change of 4.1% among films, against a bar of 3.5% and 19% for predicting no change", "least_change_taken_as_resolved": "7%"}, "dielectric constant κ": {"bar": "missed, with an error in a change of 37% (45% among films), against a bar of 15% and 90% for predicting no change", "least_change_taken_as_resolved": "57%"}, "mean bond length": {"bar": "missed, with an error in a change of 2.7% among films, against a bar of 2% and 22% for predicting no change", "least_change_taken_as_resolved": "4%"}, "mean coordination number": {"bar": "missed, with an error in a change of 13% (15% among films), against a bar of 10% and 69% for predicting no change", "least_change_taken_as_resolved": "17%"}}}, "atoms_in_the_cell": {"Ga": 15, "In": 21, "O": 62, "Si": 4}, "density_g_per_cm3": 5.814, "youngs_modulus_gpa": 90.831, "mean_coordination": 5.05, "mean_bond_length_angstrom": 2.031, "formation_energy_ev_per_atom": -1.982, "static_dielectric_constant": 14.968, "refractive_index": 2.011, "bulk_modulus_gpa": 86.906, "shear_modulus_gpa": 34.255, "electronic_dielectric_constant": 3.878, "hse06_gap_between_levels_at_gamma_ev": 2.821, "failures": [], "structure_from_the_learned_potential": {"cubic_cell_side_angstrom": 10.953, "positions_angstrom": {"Ga": [[0.317, 0.882, 3.05], [3.891, 8.779, 3.658], [8.809, 6.924, 2.662], [3.294, 5.142, 4.181], [5.299, 1.049, 9.535], [0.716, 6.556, 9.83], [2.953, 9.479, 9.606], [9.157, 4.055, 6.306], [8.691, 10.899, 1.904], [6.468, 3.571, 4.503], [2.125, 10.466, 5.483], [3.154, 7.729, 1.032], [0.58, 2.428, 0.438], [7.082, 2.417, 7.834], [6.235, 0.029, 3.957]], "In": [[0.714, 9.401, 1.281], [9.335, 4.21, 9.647], [9.021, 3.425, 2.702], [9.138, 7.943, 10.915], [0.722, 5.765, 2.116], [9.777, 9.385, 5.008], [3.37, 4.191, 0.936], [0.891, 6.464, 6.185], [3.638, 1.521, 3.389], [4.879, 10.342, 6.803], [4.801, 6.803, 6.36], [2.053, 1.146, 8.032], [5.587, 4.643, 9.376], [8.119, 10.469, 9.351], [4.281, 3.438, 6.618], [5.978, 5.952, 1.91], [6.156, 2.431, 1.48], [5.713, 9.749, 1.119], [10.924, 8.993, 8.085], [1.008, 3.239, 5.113], [8.281, 6.97, 7.702]], "O": [[1.387, 3.791, 1.398], [1.609, 2.31, 9.779], [1.896, 0.469, 3.898], [5.056, 4.781, 4.919], [0.222, 8.49, 10.334], [4.578, 10.441, 3.014], [3.279, 0.759, 6.362], [6.288, 9.242, 10.06], [5.501, 4.48, 0.46], [7.221, 6.216, 3.596], [3.49, 9.253, 5.414], [5.391, 7.852, 4.372], [4.04, 10.852, 8.884], [5.217, 8.453, 7.696], [8.608, 4.989, 7.753], [1.87, 6.479, 0.453], [1.645, 10.141, 8.537], [8.319, 3.753, 4.759], [3.039, 3.163, 4.709], [7.156, 10.151, 2.576], [4.909, 7.889, 1.601], [0.662, 9.538, 5.956], [8.326, 8.266, 4.085], [6.862, 3.973, 2.626], [3.857, 5.56, 2.453], [9.848, 0.038, 8.143], [2.695, 9.517, 0.462], [3.99, 7.897, 9.871], [8.84, 8.576, 8.826], [6.47, 10.301, 5.571], [9.972, 7.635, 6.408], [10.43, 7.718, 1.936], [7.381, 3.369, 9.414], [8.163, 1.662, 2.063], [5.988, 0.743, 0.234], [9.82, 6.17, 10.121], [4.787, 5.198, 7.61], [6.224, 2.745, 6.253], [1.372, 5.236, 4.017], [2.929, 6.345, 5.633], [9.721, 5.324, 2.586], [6.973, 7.038, 6.128], [9.243, 0.333, 5.528], [6.477, 6.714, 9.238], [0.461, 1.546, 6.566], [2.373, 8.235, 2.721], [9.825, 3.029, 0.303], [10.905, 4.568, 6.239], [3.253, 4.477, 9.837], [10.189, 10.315, 2.964], [8.922, 10.102, 0.273], [4.016, 2.314, 1.556], [1.178, 7.221, 8.149], [4.987, 2.6, 8.651], [10.722, 2.487, 3.623], [0.671, 0.745, 1.241], [0.672, 4.675, 9.234], [7.674, 7.188, 1.213], [6.742, 0.62, 8.336], [8.98, 2.369, 7.252], [5.744, 1.823, 3.743], [2.366, 3.301, 7.559]], "Si": [[9.868, 1.022, 6.827], [6.962, 7.471, 4.576], [2.011, 3.799, 9.087], [5.519, 8.029, 9.26]]}}, "structure_relaxed_by_dft": {"cubic_cell_side_angstrom": 10.922, "positions_angstrom": {"Ga": [[0.317, 0.884, 3.042], [3.872, 8.74, 3.648], [8.782, 6.903, 2.662], [3.282, 5.133, 4.17], [5.275, 1.053, 9.509], [0.715, 6.536, 9.791], [2.936, 9.431, 9.575], [9.129, 4.043, 6.288], [8.661, 10.854, 1.907], [6.464, 3.566, 4.472], [2.13, 10.444, 5.476], [3.147, 7.69, 1.026], [0.588, 2.423, 0.438], [7.07, 2.406, 7.818], [6.223, 0.028, 3.942]], "In": [[0.73, 9.38, 1.291], [9.293, 4.196, 9.615], [9.012, 3.415, 2.666], [9.118, 7.93, 10.895], [0.736, 5.777, 2.134], [9.751, 9.353, 4.99], [3.348, 4.19, 0.91], [0.897, 6.466, 6.141], [3.625, 1.526, 3.358], [4.904, 10.335, 6.801], [4.785, 6.802, 6.359], [2.086, 1.138, 8.019], [5.564, 4.63, 9.337], [8.086, 10.444, 9.334], [4.27, 3.405, 6.572], [5.96, 5.942, 1.917], [6.147, 2.441, 1.442], [5.645, 9.741, 1.118], [10.891, 8.96, 8.061], [1.002, 3.228, 5.134], [8.268, 6.934, 7.711]], "O": [[1.383, 3.782, 1.422], [1.618, 2.309, 9.745], [1.898, 0.466, 3.885], [5.051, 4.763, 4.883], [0.252, 8.464, 10.302], [4.548, 10.419, 3.005], [3.308, 0.793, 6.332], [6.268, 9.211, 10.052], [5.466, 4.493, 0.446], [7.209, 6.18, 3.609], [3.505, 9.234, 5.421], [5.368, 7.808, 4.359], [4.018, 10.819, 8.863], [5.193, 8.443, 7.696], [8.505, 4.939, 7.737], [1.863, 6.439, 0.445], [1.646, 10.101, 8.483], [8.317, 3.723, 4.728], [3.022, 3.159, 4.675], [7.119, 10.095, 2.555], [4.89, 7.874, 1.63], [0.67, 9.488, 5.929], [8.299, 8.248, 4.075], [6.857, 3.977, 2.586], [3.824, 5.562, 2.435], [9.83, 0.045, 8.154], [2.718, 9.505, 0.473], [3.975, 7.84, 9.864], [8.808, 8.564, 8.802], [6.478, 10.244, 5.55], [9.937, 7.595, 6.394], [10.401, 7.712, 1.93], [7.343, 3.313, 9.441], [8.133, 1.65, 2.064], [5.989, 0.74, 0.227], [9.754, 6.175, 10.028], [4.773, 5.167, 7.564], [6.223, 2.729, 6.23], [1.343, 5.241, 4.039], [2.931, 6.355, 5.608], [9.705, 5.309, 2.55], [6.954, 7.029, 6.136], [9.21, 0.325, 5.535], [6.46, 6.681, 9.215], [0.479, 1.522, 6.555], [2.329, 8.205, 2.716], [9.797, 3.039, 0.316], [10.874, 4.568, 6.263], [3.227, 4.495, 9.782], [10.161, 10.28, 2.97], [8.924, 10.083, 0.267], [4.007, 2.307, 1.518], [1.204, 7.195, 8.11], [4.938, 2.599, 8.618], [10.697, 2.489, 3.626], [0.682, 0.73, 1.227], [0.634, 4.649, 9.214], [7.642, 7.166, 1.206], [6.703, 0.596, 8.29], [8.972, 2.362, 7.261], [5.726, 1.826, 3.719], [2.341, 3.308, 7.507]], "Si": [[9.85, 1.013, 6.829], [6.944, 7.448, 4.579], [1.991, 3.801, 9.036], [5.506, 7.997, 9.25]]}}, "run_times": ["r²SCAN response to a field in our DFT code, 4 runs (97 to 102 atoms): 28 to 30 s each on one H100."]}